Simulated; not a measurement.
{"formula": "Ba2HfS4", "space_group": "I4/mmm", "property": "refractive index and optical absorption", "method": {"name": "r²SCAN+rVV10 by independent particles, moved to HSE06's gap, without excitons, local fields, phonons or spin–orbit coupling", "program": "dft", "known_error": "In our tests on 54 crystals with direct gaps over 1.2 eV, it missed the refractive index measured below the gap by 3% on average, while Abbe numbers were about a quarter too high, and absorption near the edge was often only half the measured."}, "notes": ["The onsets share the error of HSE06's gap. In our tests on 150 semiconductors to which it gave 1 to 4 eV, HSE06 missed the measured gap by 0.3 eV on average, and was up to about 1 eV too narrow in ionic ones.", "The remaining notes are on the crystal's structure and ground state.", "The gap in r²SCAN+rVV10 is typically 20 to 30% too narrow, by our tests."], "caution": "Some of these results are doubtful; see the notes after them.", "values": {"refractive_index_at_long_wavelengths": 2.47, "electronic_permittivity": 6.11, "refractive_index_at_589_nm": 2.68, "refractive_index_at_589_nm_by_polarisation": {"across c": 2.69, "along c": 2.65}, "birefringence_at_long_wavelengths": 0.031, "birefringence_at_589_nm": 0.038, "abbe_number": null, "onset_of_direct_absorption_at_1_per_μm_eV": 1.91, "onset_above_band_gap_eV": 0.28, "onset_of_direct_absorption_at_10_per_μm_eV": 2.91, "direct_absorption_at_589_nm_per_μm": 1.5, "efficiency_of_an_ideal_solar_cell_0.5_μm_thick_by_direct_absorption_percent": 17.1}, "structure": {"cell": {"a": 4.925, "c": 15.732}, "sites": [["Ba", "4e", 0, 0, 0.3579], ["Hf", "2a", 0, 0, 0], ["S", "4c", 0, 0.5, 0], ["S", "4e", 0, 0, 0.1625]], "relaxed_in": "r²SCAN+rVV10", "starting_structure": "a calculated one from the Materials Project"}, "ground_state": {"method": "r²SCAN+rVV10", "program": "dft", "energy_above_hull_meV_per_atom": 1, "magnetic_order": "none"}, "notes_on_the_results": {"notes": ["Every transition is moved up by 0.50 eV, which makes the least direct gap 1.78 eV, as in HSE06. The band gap in HSE06 is 1.63 eV, and without phonons nothing is absorbed between the two.", "The transition across r²SCAN+rVV10's least direct gap, at Γ, is forbidden or nearly so: its Kane energy 2|p|²/m is under 0.01 eV. The first transition at that point whose mean Kane energy is 1 eV or more lies 0.87 eV higher.", "Some polarisation reaches 1 per μm at 1.89 eV, and at 2.82 eV all of them do, a spread of 0.93 eV. By axis, it is first reached at 1.89 eV across c and 2.82 eV along c.", "Up to 9 eV, the mean ε₂, smoothed, has peaks of 0.38 at 2.0 eV, 8.9 at 3.9 eV, 5.7 at 5.5 eV and 7.2 at 7.7 eV.", "Light of 589 nm lies above the direct gap, so the index there is the real part of a complex one, which we haven't tested and which can change fast with the wavelength. The mean index rises by 0.1657 from 656 to 486 nm, for an Abbe number of 10.1, which doesn't count, since the crystal absorbs at or near those wavelengths.", "Sunlight (AM1.5G) offers 24.6 mA/cm² above the band gap of 1.63 eV, of which a film 500 nm thick on a mirror, with no reflection at its front, absorbs 14.1. With only the radiative loss of a perfect absorber with that gap, a film's efficiency would be 17.1%.", "Spin–orbit coupling, which is left out, narrows the least direct gap by 0.08 eV, and may move the onsets by as much."]}, "run_times": {"this_property": ["HSE06 single point with band energies (7 atoms, 72 k-points, bands at 2 k-points): 29 s on 16 vCPUs (AMD EPYC).", "r²SCAN+rVV10 single point with independent-particle optics, 2 runs (7 atoms, 100 k-points): 10 s (1 k-point for the optics, 27 empty bands) and 67 s (50 empty bands) on 4 vCPUs (AMD EPYC).", "Together these used 13 vCPU-minutes."]}}